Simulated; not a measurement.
{"formula": "(NH4)2PO3F", "space_group": "Pna2_1", "property": "spin–orbit splittings at the band edges", "method": {"name": "r²SCAN with spin–orbit coupling", "program": "dft", "known_error": "In our tests on 11 semiconductors with no atom heavier than tellurium, r²SCAN's split-off energies were typically 5% under the measured ones (in Carrier and Wei, arXiv:cond-mat/0403409), while its gaps are usually too narrow, and its spin splittings have had only one test against measurement (Sakano et al., arXiv:1205.3005)."}, "notes": ["The bands, and so the gap, were made self-consistent with spin–orbit coupling, with no atom moved.", "The remaining notes are on the crystal's structure and ground state.", "In a crystal of molecules, the gap in r²SCAN+rVV10 was typically 35 to 45% narrower than by G₀W₀ in our tests."], "values": {"r²SCAN_gap_without_the_coupling_eV": 5.45, "r²SCAN_gap_with_the_coupling_eV": 5.45, "valence_top_at": "Γ", "conduction_bottom_at": "Γ", "valence_spin_splitting_meV": 0, "valence_spin_splitting_coefficient_α_eV_Å": "under 0.05", "conduction_spin_splitting_meV": 0, "conduction_spin_splitting_coefficient_α_eV_Å": "under 0.05"}, "structure": {"cell": {"a": 7.865, "b": 11.289, "c": 5.943}, "sites": [["N", "4a", 0.0908, 0.1884, 0], ["N", "4a", 0.1403, 0.5395, 0.0041], ["H", "4a", 0.0303, 0.8245, 0.563], ["H", "4a", 0.0098, 0.5291, 0.0188], ["H", "4a", 0.0905, 0.2175, 0.8373], ["H", "4a", 0.1589, 0.1098, 1.0085], ["H", "4a", 0.1557, 0.2498, 0.0981], ["H", "4a", 0.1726, 0.6255, 0.0519], ["H", "4a", 0.1766, 0.5232, 0.8391], ["H", "4a", 0.2009, 0.4774, 0.1043], ["P", "4a", 0.1883, 0.8736, 0.9859], ["O", "4a", 0.2012, 0.7704, 0.1436], ["O", "4a", 0.2144, 0.4842, 0.5569], ["O", "4a", 0.2143, 0.8464, 0.7378], ["F", "4a", 0.0065, 0.0844, 0.498]], "relaxed_in": "r²SCAN+rVV10", "starting_structure": "a measured one from the Crystallography Open Database"}, "ground_state": {"method": "r²SCAN+rVV10", "program": "dft", "energy_above_hull_meV_per_atom": 0, "magnetic_order": "none"}, "notes_on_the_results": {"notes": ["Without the coupling, neither edge is a threefold level that lies clear of the other bands, so no split-off energy is given.", "Spins at the valence edge: the band's two branches lie within 1 meV of each other. Near Γ they have no splitting that is linear in k, or one with a coefficient under 0.05 eV Å.", "Spins at the conduction edge: the band's two branches lie within 1 meV of each other. Near Γ they have no splitting that is linear in k, or one with a coefficient under 0.05 eV Å."]}, "run_times": {"this_property": ["r²SCAN single point (60 atoms, 16 k-points): 35 s on 4 vCPUs (Intel Xeon).", "r²SCAN single point (60 atoms, 80 k-points): 12 s on 16 vCPUs (AMD EPYC).", "r²SCAN single point with band energies, 3 runs (60 atoms, 16 k-points): from 6 s (bands at 6 k-points) to 19 s (bands at 58 k-points) on 16 vCPUs (AMD EPYC), summing to 39 s.", "r²SCAN+SOC single point with band energies (60 atoms, 16 k-points, with a search for the band edges over many further k-points): 2.6 min on 16 vCPUs (AMD EPYC).", "Together these used 57 vCPU-minutes."]}}